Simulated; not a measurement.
{"formula": "Pb5Zr3Ti2O15", "space_group": "Cm", "property": "piezoelectric response", "method": {"name": "r²SCAN, from the Berry phases and stresses of strained cells, the Born charges and the vibrations at Γ, at 0 K", "program": "dft", "known_error": "In our tests of r²SCAN on three crystals like wurtzite, d₃₃ was 2 to 20% from the measured one, and a soft crystal's coefficients, or those whose electrons' and atoms' parts largely cancel, can be much further off."}, "notes": ["The coefficients are the independent ones of one domain, in Voigt's notation, with x along a and y in the plane of a and b. e is for a held strain, and d for a free crystal. Both change sign in the inverted crystal.", "The values leave out spin–orbit coupling.", "The remaining notes are on the crystal's structure and ground state.", "In a wide-gap oxide of Ti, V, Nb, Ta, Mo or W, the gap in r²SCAN is typically 0 to 15% below the measured edge of absorption, by our tests.", "With spin–orbit coupling a gap in r²SCAN is usually too narrow, so it needn't be nearer the real one than the gap without."], "structure": {"cell": {"a": 17.286, "b": 5.779, "c": 7.194, "beta": 105.52}, "sites": [["Pb", "2a", 0, 0, 0], ["Pb", "2a", 0.1833, 0, 0.8013], ["Pb", "2a", 0.3999, 0, 0.6043], ["Pb", "2a", 0.5895, 0, 0.4035], ["Pb", "2a", 0.7812, 0, 0.1879], ["Zr", "2a", 0.3885, 0, 0.0543], ["Zr", "2a", 0.7892, 0, 0.6551], ["Zr", "2a", 0.9903, 0, 0.454], ["Ti", "2a", 0.1926, 0, 0.2646], ["Ti", "2a", 0.5919, 0, 0.8634], ["O", "2a", 0.0918, 0, 0.3165], ["O", "2a", 0.2809, 0, 0.1229], ["O", "2a", 0.4908, 0, 0.9157], ["O", "2a", 0.6837, 0, 0.729], ["O", "2a", 0.8813, 0, 0.5072], ["O", "4b", 0.0426, 0.2635, 0.6335], ["O", "4b", 0.1386, 0.2482, 0.021], ["O", "4b", 0.236, 0.2525, 0.4132], ["O", "4b", 0.3436, 0.2383, 0.8215], ["O", "4b", 0.4469, 0.2581, 0.2245]], "relaxed_in": "r²SCAN", "starting_structure": "a calculated one from the Materials Project"}, "values": {"largest_longitudinal_e_C_per_m2": null, "largest_longitudinal_d_pC_per_N": null, "largest_shear_d_pC_per_N": null, "size_of_hydrostatic_d_pC_per_N": null, "largest_longitudinal_g_mV_m_per_N": null, "largest_thickness_coupling_k2_percent": null, "largest_shear_thickness_coupling_k2_percent": null, "largest_clamped_film_e31f_C_per_m2": null, "largest_harvesting_figure_GPa": null, "e_C_per_m2": null, "d_pC_per_N": null}, "ground_state": {"method": "r²SCAN", "program": "dft", "energy_above_hull_meV_per_atom": 33, "magnetic_order": "none"}, "notes_on_the_results": {"notes": ["No reliable coefficients were found. With the atoms free, the lowest eigenvalue of the elastic constants, which counts a shear's constant twice, is −101.2 GPa, and still −61.5 GPa with the vibrations and strains stiffened by their likely error, so in this method the structure is mechanically unstable. The lowest eigenvalue belongs to a strain in the proportions ε₄ = 1, ε₆ = 0.1, with x along a and y in the plane of a and b. What the strained cells gave in r²SCAN follows. Those numbers are for a cell that is held in this shape, and don't count as results. Elastic constants, with the atoms free and no field: C₁₁ = 219, C₁₂ = 106, C₁₃ = 91.6, C₂₂ = 224, C₂₃ = 48.3, C₃₃ = 167, C₄₄ = −48.6, C₅₅ = 45.4, C₆₆ = 66.3, C₁₅ = 32.8, C₂₅ = −10.9, C₃₅ = −18.4 and C₄₆ = −15.3 GPa. Piezoelectric stress coefficients, with x along a and y in the plane of a and b: e₁₁ = −4.58, e₁₂ = 1.41, e₁₃ = 3.05, e₁₅ = 4.82, e₂₄ = 12.16, e₂₆ = 0.97, e₃₁ = 0.71, e₃₂ = 2.40, e₃₃ = 3.22 and e₃₅ = 1.09 C/m²."]}, "run_times": {"this_property": ["r²SCAN DFPT Γ-point phonons, permittivity and Born charges with their ground state (25 atoms, 36 k-points, further k-points of its own for the field's response): 8.9 min on 4 vCPUs (AMD EPYC).", "r²SCAN DFPT Γ-point phonons with their ground state (25 atoms, 120 k-points): 10 s on one H100 GPU.", "r²SCAN single point with Berry-phase polarisation, 9 runs (25 atoms, 100 k-points): 12 to 39 s each on 16 vCPUs, summing to 3.4 min.", "Together these used 90 vCPU-minutes and 10 s of an H100."]}}